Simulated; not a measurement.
{"formula": "PrSbO4", "space_group": "P2_1/c", "property": "Bader charges", "method": {"name": "r²SCAN, with Bader's analysis of the density", "program": "our DFT code", "known_error": "In our tests on ten compounds of lanthanides with 4f in the core, our DFT code's charge on the lanthanide was 0.03 to 0.08 e higher than VASP's, and no other element's differed by more."}, "notes": ["A Bader charge is not an oxidation state: in a salt it's usually smaller, and in an alloy it also counts how the atoms share the space.", "Our own script averages the atoms' charges, and gives any maximum of the density on a bond between two like atoms of a non-metal or metalloid to those atoms.", "The values leave out spin–orbit coupling.", "The remaining notes are on the crystal's structure and ground state.", "Pr is calculated as trivalent, with its 4f electrons held in the core, so their moment and levels are left out. Its PAW file is pslibrary's, regenerated with an added f projector that was set by agreement with VASP.", "Pr's filled 4f level can really lie above the anions' bands, and narrow the gap greatly.", "The gap in r²SCAN is usually too narrow, unless a real 4f level lies inside it.", "The ground state's values with spin–orbit coupling are our DFT code's without it, plus the changes that VASP finds in r²SCAN, since our DFT code can't add it with our PAW files that hold 4f electrons in the core."], "structure": {"cell": {"a": 5.361, "b": 5.067, "c": 13.429, "beta": 108.49}, "sites": [["Pr", "4e", 0.152, 0.1868, 0.1629], ["Sb", "4e", 0.4158, 0.2479, 0.4296], ["O", "4e", 0.0804, 0.1246, 0.3338], ["O", "4e", 0.2544, 0.5633, 0.476], ["O", "4e", 0.3655, 0.0728, 0.558], ["O", "4e", 0.4838, 0.0995, 0.8097]], "relaxed_in": "r²SCAN", "starting_structure": "a calculated one from the Materials Project"}, "values": {"mean_charges_e": {"Pr": 2.31, "Sb": 3.04, "O": -1.34}, "mean_basin_volumes_Å3": {"Pr": 17.8, "Sb": 9.0, "O": 14.9}}, "ground_state": {"method": "r²SCAN", "program": "our DFT code", "energy_above_hull_meV_per_atom": 8, "magnetic_order_without_4f_moments": "none"}, "notes_on_the_results": {"notes": ["The remaining notes are on the crystal's structure and ground state.", "The crystal lies 8 meV per atom above another structure of this formula, one from the Materials Project in space group P2_1/c too but with its atoms arranged differently."]}, "run_times": {"this_property": ["Our DFT code, r²SCAN single point with Bader charges (24 atoms, 120 k-points): 22 s on 16 vCPUs (AMD EPYC)."]}}